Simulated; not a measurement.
{"formula": "Cs4Sb2O5", "space_group": "Cm", "property": "Raman spectrum", "method": {"name": "harmonic modes at Γ, from force constants by displacements in r²SCAN+rVV10, and Born charges and Raman tensors by perturbation theory in r²SCAN, with Placzek's formula for a powder's areas at 532 nm and 300 K, off resonance", "program": "The DFT code, with our own scripts for the modes, their symmetries and their areas", "known_error": "In our tests on 40 insulators, half of 110 measured Raman lines were met within 1.4%, and nine in ten within 7%; the line of largest area was the one that is measured strongest in 8 of 10 crystals (whose spectra we took from memory), and no efficiency was set against a measured one."}, "notes": ["Strongest means of largest area. Widths aren't calculated, and a narrow line may stand taller.", "Only a few kinds of bond are examined in naming a mode's motion, so it may also stretch others.", "Stability away from Γ wasn't calculated.", "The values leave out spin–orbit coupling.", "The remaining notes are on the crystal's structure and ground state.", "A real form can lie above another if it is made at high pressure or temperature. DFT can also misrank two forms, as r²SCAN puts rutile above anatase, and hcp Co above bcc.", "The gap in r²SCAN+rVV10 is typically 20 to 30% too narrow, by our tests."], "caution": "Some of these results are doubtful; see the notes after them.", "structure": {"cell": {"a": 10.508, "b": 6.895, "c": 8.115, "beta": 99.52}, "sites": [["Cs", "2a", 0, 0, 0], ["Cs", "2a", 0.0089, 0, 0.5127], ["Cs", "2a", 0.3316, 0, 0.3497], ["Cs", "2a", 0.6623, 0, 0.6506], ["Sb", "2a", 0.3585, 0, 0.8399], ["Sb", "2a", 0.6562, 0, 0.1825], ["O", "2a", 0.5419, 0, 0.9602], ["O", "4b", 0.0861, 0.2854, 0.287], ["O", "4b", 0.378, 0.2131, 0.6957]], "relaxed_in": "r²SCAN+rVV10", "starting_structure": "a calculated one from the Materials Project"}, "values": {"lines_allowed_by_symmetry": 30, "strongest_line_cm-1": 705, "strongest_line_percent_of_area": 22, "strongest_line_efficiency_1e-9_per_cm_per_sr": 95, "total_efficiency_1e-9_per_cm_per_sr": 430, "lines": [{"frequency_cm-1": 22, "symmetry": "A″", "area_percent_of_strongest": null, "kinetic_energy_and_motion": "O 74%, Cs 26%; bends Sb₂O₅ groups"}, {"frequency_cm-1": 36, "symmetry": "A′", "area_percent_of_strongest": null, "kinetic_energy_and_motion": "Cs 93%"}, {"frequency_cm-1": 52, "symmetry": "A′", "area_percent_of_strongest": 36, "kinetic_energy_and_motion": "Cs 54%, Sb 28%, O 18%"}, {"frequency_cm-1": 56, "symmetry": "A″", "area_percent_of_strongest": 4, "kinetic_energy_and_motion": "Cs 81%"}, {"frequency_cm-1": 58, "symmetry": "A′", "area_percent_of_strongest": 2, "kinetic_energy_and_motion": "Cs 88%"}, {"frequency_cm-1": 60, "symmetry": "A″", "area_percent_of_strongest": 18, "kinetic_energy_and_motion": "Cs 70%, O 21%"}, {"frequency_cm-1": 64, "symmetry": "A′", "area_percent_of_strongest": 3, "kinetic_energy_and_motion": "Cs 93%"}, {"frequency_cm-1": 66, "symmetry": "A′", "area_percent_of_strongest": 8, "kinetic_energy_and_motion": "Cs 71%, Sb 21%"}, {"frequency_cm-1": 73, "symmetry": "A′", "area_percent_of_strongest": 6, "kinetic_energy_and_motion": "Cs 60%, Sb 33%"}, {"frequency_cm-1": 74, "symmetry": "A″", "area_percent_of_strongest": 2, "kinetic_energy_and_motion": "Cs 71%"}, {"frequency_cm-1": 77, "symmetry": "A″", "area_percent_of_strongest": 3, "kinetic_energy_and_motion": "Sb 65%, O 24%; turns Sb₂O₅ groups"}, {"frequency_cm-1": 88, "symmetry": "A′", "area_percent_of_strongest": 7, "kinetic_energy_and_motion": "Cs 78%"}, {"frequency_cm-1": 92, "symmetry": "A″", "area_percent_of_strongest": 7, "kinetic_energy_and_motion": "Cs 61%, Sb 27%"}, {"frequency_cm-1": 93, "symmetry": "A′", "area_percent_of_strongest": 22, "kinetic_energy_and_motion": "Cs 67%, Sb 21%"}, {"frequency_cm-1": 100, "symmetry": "A′", "area_percent_of_strongest": 11, "kinetic_energy_and_motion": "Sb 44%, Cs 36%, O 20%"}, {"frequency_cm-1": 113, "symmetry": "A′", "area_percent_of_strongest": 22, "kinetic_energy_and_motion": "O 34%, Cs 33%, Sb 33%"}, {"frequency_cm-1": 113, "symmetry": "A″", "area_percent_of_strongest": 6, "kinetic_energy_and_motion": "O 88%; bends Sb₂O₅ groups"}, {"frequency_cm-1": 122, "symmetry": "A″", "area_percent_of_strongest": 10, "kinetic_energy_and_motion": "O 92%; turns Sb₂O₅ groups"}, {"frequency_cm-1": 196, "symmetry": "A′", "area_percent_of_strongest": 29, "kinetic_energy_and_motion": "O 70%, Sb 29%; bends Sb₂O₅ groups"}, {"frequency_cm-1": 200, "symmetry": "A″", "area_percent_of_strongest": 23, "kinetic_energy_and_motion": "O 89%; bends Sb₂O₅ groups"}, {"frequency_cm-1": 252, "symmetry": "A″", "area_percent_of_strongest": 4, "kinetic_energy_and_motion": "O 94%; bends Sb₂O₅ groups"}, {"frequency_cm-1": 259, "symmetry": "A′", "area_percent_of_strongest": 6, "kinetic_energy_and_motion": "O 68%, Sb 32%; bends Sb₂O₅ groups"}, {"frequency_cm-1": 287, "symmetry": "A′", "area_percent_of_strongest": 3, "kinetic_energy_and_motion": "O 84%, Sb 16%; bends Sb₂O₅ groups"}, {"frequency_cm-1": 303, "symmetry": "A′", "area_percent_of_strongest": 18, "kinetic_energy_and_motion": "O 90%; bends Sb₂O₅ groups"}, {"frequency_cm-1": 352, "symmetry": "A′", "area_percent_of_strongest": 13, "kinetic_energy_and_motion": "O 80%, Sb 20%; stretches Sb–O symmetrically"}, {"frequency_cm-1": 616, "symmetry": "A′", "area_percent_of_strongest": 4, "kinetic_energy_and_motion": "O 91%; stretches Sb–O"}, {"frequency_cm-1": 642, "symmetry": "A″", "area_percent_of_strongest": 8, "kinetic_energy_and_motion": "O 87%; stretches Sb–O antisymmetrically"}, {"frequency_cm-1": 648, "symmetry": "A″", "area_percent_of_strongest": 52, "kinetic_energy_and_motion": "O 87%; stretches Sb–O antisymmetrically"}, {"frequency_cm-1": 705, "symmetry": "A′", "area_percent_of_strongest": 100, "kinetic_energy_and_motion": "O 92%; stretches Sb–O symmetrically"}, {"frequency_cm-1": 715, "symmetry": "A′", "area_percent_of_strongest": 23, "kinetic_energy_and_motion": "O 93%; stretches Sb–O"}], "optical_modes_by_where_symmetry_allows_them": {"Raman and infrared": "18A′ + 12A″"}, "mean_electronic_permittivity": 3.22}, "ground_state": {"method": "r²SCAN+rVV10", "program": "dft", "energy_above_hull_meV_per_atom": 11, "magnetic_order": "none"}, "notes_on_the_results": {"notes": ["Its lines under 50 cm⁻¹ aren't counted among the strongest, in the shares or in the efficiencies. They lie close to the laser's own line, and their areas go nearly as the inverse square of an unsure frequency. As calculated, and in percent of the strongest line above 50 cm⁻¹, those areas are 135 at 22 and under 1 at 36 cm⁻¹.", "In the vibration at 705 cm⁻¹, with the largest move of an atom taken as 0.1 Å, the first-order changes of length include −0.04 to +0.11 Å for Sb–O (1.91 to 2.01 Å long, and changing most at 1.91) and −0.10 to 0.00 Å for Cs–O (2.89 to 3.40 Å long, and changing most at 2.89).", "For the three strongest lines above 50 cm⁻¹, the sites with at least 15% of the kinetic energy are: O2 (66%) and O3 (21%) in the A′ line at 705 cm⁻¹; O3 (66%) and O2 (21%) in the A″ line at 648 cm⁻¹; Cs4 (27%), Sb1 (27%) and Cs3 (24%) in the A′ line at 52 cm⁻¹. An element's sites are numbered in the structure's order.", "Polar modes are given at their transverse frequencies, with only the Raman area that is scattered within about 15 cm⁻¹ of those. Their longitudinal and oblique waves scatter at other frequencies, up to 727 cm⁻¹, and are left out of the lines, the total and the shares.", "The remaining notes are on the crystal's structure and ground state.", "The crystal lies 11 meV per atom above another structure of this formula, one built by analogy with a form of Rb₄Sb₂O₅, in space group Pnma."]}, "run_times": {"this_property": ["r²SCAN+rVV10 finite-difference Γ-point phonons with their ground state (11 atoms, 36 k-points): 83 s on 16 vCPUs (AMD EPYC).", "r²SCAN DFPT permittivity and Born charges with their ground state (11 atoms, 36 k-points, further k-points of its own for the field's response): 15 s on 16 vCPUs (AMD EPYC).", "r²SCAN DFPT Raman tensors and χ⁽²⁾ with their ground state (11 atoms, 18 k-points, 48-point k-mesh for the density and further k-points of its own for the field's response): 2.6 min on 16 vCPUs (Intel Xeon).", "Together these used 67 vCPU-minutes."]}}